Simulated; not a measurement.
{"formula": "SrPd9As2", "space_group": "I4_1/amd", "property": "orbital make-up of the electronic states", "method": {"name": "r²SCAN, with Löwdin's projections of the states", "program": "our DFT code", "known_error": "In our tests on 61 crystals, our DFT code and VASP agreed within 0.05 eV on a centre and 1 point on a share nine times in ten, but another choice of orbitals often changes a share by 10 to 60% of itself, and typically moves a centre by 0.1 eV, or by 0.3 for an early metal's d and 0.7 for a metal's p."}, "notes": ["Our DFT code projects the states on free atoms' orbitals, made orthogonal by Löwdin's method, and our own script averages over energy, so counts and shares are approximate.", "A shell's centre is the mean energy of the middle 80% of its filled states, over all its element's atoms, and its marks are the means around their 10% and 90% points. Its count includes its share of the bonds, so a formally empty shell has one too.", "Energies are from the Fermi level, and states are counted down to −12 eV, or −17 for As 4s and As 4p. A shell may have gaps between its marks, so its centre is a mean and needn't be a level. Weight in a distant band can pull a mark far out, and the centre too.", "Densities of states are of both spins, and are converged to about 5%, except beside narrow peaks and in dips. Those at the Fermi level are averaged over about 0.1 eV, so beside a steep edge they take in its tail.", "The rest of the states lies in shells that aren't named, such as most elements' outer s, or in no orbital, as between the atoms. Most metals' empty p shells aren't projected on, so their neighbours' counts and shares take in part of that weight.", "The empty d shell of Sr is projected on for the shares, and not for the counts.", "The d shell of Sr is wide enough to take in part of the neighbours' states, so its weight at the Fermi level can be too high."], "values": {"filled_shells": {"Pd 4d": {"electrons_per_atom": 9.3, "centre_eV": -2.81, "lower_mark_eV": -4.8, "upper_mark_eV": -1.0}, "As 4s": {"electrons_per_atom": 1.7, "centre_eV": -11.88, "lower_mark_eV": -12.8, "upper_mark_eV": -3.1}, "As 4p": {"electrons_per_atom": 3.4, "centre_eV": -5.09, "lower_mark_eV": -6.5, "upper_mark_eV": -1.3}}, "states_at_the_fermi_level_per_eV_per_atom": 0.45, "mean_states_per_eV_per_atom_in_ranges_from_the_fermi_level": {"−1.5 to 0 eV": 1.08, "−0.3 to 0 eV": 0.4, "0 to 0.3 eV": 0.51, "0 to 1.5 eV": 0.45}, "shares_at_the_fermi_level_percent": {"Pd 4d": 58, "As 4p": 19, "Sr 4d": 3, "As 4s": 2, "the rest": 17}, "states_at_the_fermi_level_per_eV_per_atom_of_its_element": {"Sr 4d": 0.18, "Pd 4d": 0.34, "As 4s": 0.059, "As 4p": 0.51}}, "structure": {"origin_choice": 2, "cell": {"a": 10.976, "c": 6.728}, "sites": [["Sr", "4a", 0, 0.75, 0.125], ["Pd", "4b", 0, 0.25, 0.375], ["Pd", "32i", 0.1225, 0.0497, 0.1863], ["As", "8d", 0, 0, 0.5]], "relaxed_in": "r²SCAN", "starting_structure": "a calculated one from the Alexandria database"}, "ground_state": {"method": "r²SCAN", "program": "our DFT code", "energy_above_hull_meV_per_atom": 53, "magnetic_order": "none"}, "notes_on_the_results": {"notes": ["Within 1.5 eV of the Fermi level the density of states, per eV and atom and averaged over about 0.1 eV, is highest (1.70) at −1.35 eV. Within 1.5 eV of the Fermi level it is lowest (0.29) at +0.65 eV."]}, "run_times": {"this_property": ["Our DFT code, r²SCAN single point with density of states, 2 runs (24 atoms, 6×6×6 k-mesh, 12×12×12 k-mesh for the density of states): 2.6 to 2.7 min each on 16 vCPUs (Intel Xeon).", "Of these, the runs added for the analysis of the shells (methods run: r²SCAN) used 43 vCPU-minutes.", "Of these, the runs added for the analysis of the Fermi level (methods run: r²SCAN) used 41 vCPU-minutes.", "A calculation may also rest on runs that weren't added for it."]}}